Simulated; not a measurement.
{"material": "amorphous B₀.₈Ti₀.₂O₁.₃₇N₀.₁₅ on Si", "family": "amorphous insulators on silicon, germanium and other cubic channels", "design": {"channel": "Si", "host": "B", "guest": "Ti", "share": 0.2, "nitrogen": 0.1}, "what": "one cell of amorphous B₀.₈Ti₀.₂O₁.₃₇N₀.₁₅", "formula": "Ti10B40N8O68", "method": "Quenched from the melt with the learned potential PET-MAD, which also gave the vibrations, and relaxed with its cell in r²SCAN (our DFT code). The gap with vibrations is from one snapshot, so its difference from the gap at rest is noisy. A gap is at Γ. It passes over one filled level for every 20 anions, and up to as many empty ones that are spread over fewer than ten atoms. The optical permittivity is from r²SCAN in VASP.", "check_against_measurements": {"summary": "This method failed its check, against internal photoemission from one group on 12 channels and photoemission from seven groups on silicon. Between channels, a change in the insulator's conduction edge over the channel's valence edge was 0.68 eV off (root mean square), where 0.5 was allowed and predicting no change gives 0.70. A change of insulator was 0.69 eV off for electrons, against 0.64, and 0.87 for holes, against 0.92. Without silica, both were about twice as far off as predicting no change. Against internal photoemission, the conduction edges of insulators other than silica lay 0.5 eV too low on silicon, on average, and 0.5 eV too high on germanium. Barriers for holes were 0.7 eV too high on average, and Al₂O₃'s and HfO₂'s on silicon 0.9 to 2.3 eV too high. Nine of the alloy channels weren't compared, SiGe among them. The channel's gap, which the barrier for electrons subtracts, is unchecked, as are the density, the permittivity and the bonds.", "properties": {}}, "caveats": ["By our own rule, a cell is partly crystallised if its cations' strongest Bragg peak is over half a perfect crystal's. Glassy ones have 0.15 to 0.4 of it, and some lie between.", "The hybrid's gaps of these glasses can miss those of real films by about 2 eV either way. Silica's is 9.9 eV against a measured 8.9 (Afanas'ev and Stesmans, 2000)."], "quench_ps": 14.7, "partly_crystallised": false, "density_g_cm3": 2.081, "optical_permittivity_zz": 2.571, "gap_ev": {"r2scan": 3.919, "hse06": 5.117, "dielectric_dependent_pbe0": 7.252, "dielectric_dependent_pbe0_with_vibrations": 7.09}, "cations": {"B": {"anions_around": 3.0, "median_bond_angstrom": 1.37}, "Ti": {"anions_around": 4.7, "median_bond_angstrom": 1.831}}, "largest_force_left_ev_angstrom": 0.038, "structure_from_learned_potential": {"lattice_angstrom": [[11.838, 0.0, 0.0], [0.0, 11.838, 0.0], [0.0, 0.0, 11.838]], "sites_fractional": [["B", 0.9024, 0.4674, 0.3484], ["Ti", 0.4676, 0.0991, 0.6085], ["B", 0.917, 0.0529, 0.9385], ["O", 0.7227, 0.9283, 0.0142], ["O", 0.3791, 0.4329, 0.0585], ["O", 0.7466, 0.3403, 0.5889], ["B", 0.7877, 0.4316, 0.5302], ["O", 0.1046, 0.6106, 0.6942], ["N", 0.0582, 0.8778, 0.5908], ["O", 0.1193, 0.0737, 0.0825], ["B", 0.6559, 0.9057, 0.923], ["B", 0.2645, 0.112, 0.4681], ["O", 0.048, 0.4214, 0.6813], ["N", 0.3815, 0.1814, 0.7262], ["B", 0.1725, 0.0764, 0.8142], ["B", 0.7979, 0.2853, 0.676], ["B", 0.4347, 0.4947, 0.7333], ["O", 0.7022, 0.5384, 0.251], ["Ti", 0.7808, 0.0854, 0.3121], ["O", 0.5611, 0.7214, 0.7437], ["Ti", 0.0516, 0.6238, 0.84], ["B", 0.798, 0.6392, 0.7795], ["O", 0.7179, 0.3433, 0.1979], ["B", 0.0343, 0.5977, 0.4477], ["O", 0.529, 0.1467, 0.0695], ["O", 0.5412, 0.3344, 0.0008], ["O", 0.3601, 0.0615, 0.5057], ["O", 0.3837, 0.0842, 0.2576], ["Ti", 0.4734, 0.0303, 0.1454], ["O", 0.7305, 0.2331, 0.7534], ["O", 0.7515, 0.3747, 0.8952], ["B", 0.7817, 0.6484, 0.5758], ["O", 0.5939, 0.9368, 0.1727], ["O", 0.8479, 0.4101, 0.4359], ["O", 0.9119, 0.2786, 0.6881], ["B", 0.4018, 0.2916, 0.6918], ["O", 0.9664, 0.0938, 0.5209], ["N", 0.6013, 0.1292, 0.5176], ["O", 0.4859, 0.4678, 0.4894], ["O", 0.6102, 0.9358, 0.5755], ["O", 0.3943, 0.5585, 0.645], ["B", 0.0848, 0.5179, 0.6296], ["B", 0.3185, 0.1768, 0.2794], ["O", 0.798, 0.6976, 0.6788], ["O", 0.6628, 0.1948, 0.9319], ["Ti", 0.9145, 0.9487, 0.5355], ["B", 0.0591, 0.435, 0.9952], ["B", 0.4159, 0.5504, 0.5326], ["O", 0.644, 0.1486, 0.3187], ["B", 0.798, 0.9646, 0.7763], ["B", 0.587, 0.624, 0.7912], ["B", 0.2752, 0.685, 0.4412], ["O", 0.0917, 0.5212, 0.5133], ["O", 0.2432, 0.8891, 0.6815], ["O", 0.9183, 0.88, 0.3925], ["O", 0.7692, 0.5873, 0.0697], ["O", 0.7632, 0.5339, 0.5757], ["O", 0.3939, 0.3881, 0.7519], ["B", 0.1079, 0.7858, 0.5294], ["O", 0.4109, 0.8138, 0.6069], ["O", 0.7835, 0.7117, 0.4808], ["B", 0.2633, 0.6101, 0.25], ["B", 0.0795, 0.9719, 0.042], ["O", 0.6968, 0.9131, 0.8134], ["O", 0.0782, 0.2543, 0.5768], ["O", 0.8512, 0.0364, 0.8475], ["B", 0.3367, 0.7046, 0.0811], ["B", 0.8254, 0.3213, 0.239], ["O", 0.1045, 0.0176, 0.7406], ["B", 0.1352, 0.9285, 0.671], ["B", 0.372, 0.074, 0.7812], ["N", 0.1231, 0.3462, 0.0492], ["O", 0.8332, 0.9475, 0.6697], ["O", 0.9825, 0.9648, 0.9789], ["O", 0.5516, 0.3006, 0.4099], ["Ti", 0.0748, 0.1986, 0.004], ["O", 0.5483, 0.4492, 0.1643], ["Ti", 0.8177, 0.5041, 0.9481], ["O", 0.3461, 0.6617, 0.1863], ["B", 0.4948, 0.3544, 0.495], ["B", 0.5982, 0.1943, 0.4172], ["N", 0.2277, 0.7622, 0.5229], ["Ti", 0.2546, 0.3868, 0.1335], ["Ti", 0.5293, 0.8675, 0.6913], ["O", 0.0346, 0.7139, 0.4705], ["O", 0.2358, 0.706, 0.0258], ["B", 0.579, 0.2266, 0.0027], ["O", 0.2634, 0.1873, 0.3801], ["B", 0.1543, 0.7821, 0.9962], ["B", 0.7177, 0.27, 0.8619], ["O", 0.9436, 0.4372, 0.0037], ["B", 0.4892, 0.4039, 0.076], ["N", 0.9537, 0.5752, 0.364], ["B", 0.4598, 0.8494, 0.0039], ["O", 0.5153, 0.5333, 0.8048], ["O", 0.1437, 0.878, 0.0598], ["O", 0.4456, 0.2885, 0.5785], ["O", 0.1116, 0.5158, 0.9301], ["B", 0.6988, 0.95, 0.1259], ["O", 0.9019, 0.4093, 0.2488], ["O", 0.927, 0.16, 0.9836], ["B", 0.6565, 0.442, 0.2032], ["O", 0.2796, 0.0415, 0.8426], ["O", 0.1644, 0.0867, 0.5179], ["O", 0.1287, 0.1706, 0.8641], ["O", 0.3044, 0.2606, 0.2017], ["B", 0.0111, 0.3176, 0.6451], ["O", 0.7835, 0.9936, 0.1911], ["O", 0.3995, 0.9367, 0.0498], ["O", 0.2208, 0.6692, 0.3407], ["B", 0.0671, 0.1458, 0.5375], ["O", 0.3718, 0.6227, 0.4561], ["O", 0.4326, 0.7407, 0.0256], ["B", 0.7603, 0.613, 0.1823], ["O", 0.7591, 0.0113, 0.4571], ["O", 0.6974, 0.6038, 0.8306], ["O", 0.5474, 0.8694, 0.9295], ["N", 0.8942, 0.6025, 0.8399], ["B", 0.2973, 0.8214, 0.6044], ["O", 0.087, 0.758, 0.906], ["Ti", 0.8821, 0.7306, 0.3647], ["B", 0.6592, 0.0231, 0.5174], ["O", 0.8074, 0.7076, 0.2302], ["O", 0.8558, 0.2142, 0.2695], ["N", 0.4605, 0.9999, 0.7411], ["O", 0.2223, 0.5063, 0.2259]]}, "structure_after_r2scan": {"lattice_angstrom": [[11.995, 0.11, -0.343], [0.11, 11.987, -0.262], [-0.343, -0.262, 11.731]], "sites_fractional": [["B", 0.8765, 0.4617, 0.3772], ["Ti", 0.4751, 0.0958, 0.6042], ["B", 0.9224, 0.0563, 0.9418], ["O", 0.728, 0.924, 0.0102], ["O", 0.3724, 0.422, 0.0514], ["O", 0.7209, 0.3742, 0.6217], ["B", 0.752, 0.4494, 0.5455], ["O", 0.1107, 0.5718, 0.7298], ["N", 0.0643, 0.8764, 0.594], ["O", 0.127, 0.0834, 0.0927], ["B", 0.6628, 0.8991, 0.9142], ["B", 0.2635, 0.1043, 0.4587], ["O", 0.0087, 0.4127, 0.6658], ["N", 0.4092, 0.1868, 0.73], ["B", 0.1826, 0.0883, 0.8154], ["B", 0.7832, 0.2893, 0.6689], ["B", 0.4502, 0.4997, 0.726], ["O", 0.6968, 0.5317, 0.2532], ["Ti", 0.7756, 0.0798, 0.3203], ["O", 0.5885, 0.7214, 0.7196], ["Ti", 0.0593, 0.6182, 0.8688], ["B", 0.8176, 0.6293, 0.7834], ["O", 0.7073, 0.3344, 0.2095], ["B", 0.0241, 0.5936, 0.4665], ["O", 0.5275, 0.1514, 0.0492], ["O", 0.5384, 0.3368, 0.9899], ["O", 0.3607, 0.0589, 0.5024], ["O", 0.3866, 0.0864, 0.2365], ["Ti", 0.4762, 0.0386, 0.1232], ["O", 0.7358, 0.2293, 0.7489], ["O", 0.7501, 0.3741, 0.8932], ["B", 0.7692, 0.6548, 0.5782], ["O", 0.5967, 0.9481, 0.1573], ["O", 0.8155, 0.4127, 0.4587], ["O", 0.888, 0.2604, 0.6394], ["B", 0.4179, 0.2929, 0.688], ["O", 0.9702, 0.0817, 0.5071], ["N", 0.6022, 0.1322, 0.5152], ["O", 0.4659, 0.4548, 0.4787], ["O", 0.6008, 0.948, 0.5736], ["O", 0.3979, 0.5583, 0.6398], ["B", 0.0728, 0.5019, 0.6431], ["B", 0.3201, 0.1732, 0.2716], ["O", 0.8295, 0.6747, 0.6801], ["O", 0.6616, 0.1987, 0.9219], ["Ti", 0.9206, 0.9447, 0.5404], ["B", 0.0542, 0.4402, 0.0254], ["B", 0.4062, 0.5432, 0.5256], ["O", 0.6371, 0.1382, 0.3152], ["B", 0.8008, 0.9611, 0.7755], ["B", 0.6064, 0.6288, 0.7762], ["B", 0.2734, 0.6895, 0.4353], ["O", 0.0911, 0.5249, 0.5314], ["O", 0.2518, 0.8931, 0.685], ["O", 0.9124, 0.87, 0.4015], ["O", 0.7575, 0.5795, 0.074], ["O", 0.7135, 0.5561, 0.5601], ["O", 0.4201, 0.3929, 0.7457], ["B", 0.1104, 0.7841, 0.5296], ["O", 0.4135, 0.8119, 0.6079], ["O", 0.7726, 0.7291, 0.4947], ["B", 0.2751, 0.6268, 0.2408], ["B", 0.0912, 0.9818, 0.0461], ["O", 0.7007, 0.9109, 0.8061], ["O", 0.0669, 0.2503, 0.5628], ["O", 0.8494, 0.034, 0.8531], ["B", 0.3529, 0.7154, 0.0701], ["B", 0.8129, 0.3126, 0.2586], ["O", 0.1144, 0.0247, 0.7404], ["B", 0.1438, 0.9317, 0.6737], ["B", 0.3867, 0.0839, 0.7802], ["N", 0.1207, 0.3486, 0.0691], ["O", 0.837, 0.9405, 0.6707], ["O", 0.9919, 0.972, 0.9826], ["O", 0.5352, 0.2887, 0.3999], ["Ti", 0.0778, 0.2032, 0.0124], ["O", 0.5411, 0.4416, 0.1651], ["Ti", 0.8161, 0.5008, 0.9546], ["O", 0.3516, 0.6692, 0.1725], ["B", 0.48, 0.3438, 0.4852], ["B", 0.5901, 0.188, 0.4116], ["N", 0.2281, 0.7608, 0.5248], ["Ti", 0.261, 0.3917, 0.1423], ["Ti", 0.5361, 0.8699, 0.6881], ["O", 0.0369, 0.7097, 0.4691], ["O", 0.2581, 0.7276, 0.0016], ["B", 0.5768, 0.2302, 0.9883], ["O", 0.2582, 0.1684, 0.3652], ["B", 0.1666, 0.7962, 0.9893], ["B", 0.7168, 0.2701, 0.8566], ["O", 0.9401, 0.4371, 0.0205], ["B", 0.4834, 0.3989, 0.0697], ["N", 0.9285, 0.5671, 0.3972], ["B", 0.4739, 0.8469, 0.9892], ["O", 0.5321, 0.5465, 0.7957], ["O", 0.1607, 0.8911, 0.0582], ["O", 0.4391, 0.281, 0.5692], ["O", 0.1071, 0.5299, 0.9843], ["B", 0.7026, 0.9507, 0.1209], ["O", 0.887, 0.3988, 0.2791], ["O", 0.932, 0.1644, 0.986], ["B", 0.649, 0.4345, 0.2077], ["O", 0.2932, 0.0657, 0.8375], ["O", 0.1666, 0.0871, 0.51], ["O", 0.1338, 0.1754, 0.8743], ["O", 0.3112, 0.2697, 0.2135], ["B", 0.9862, 0.3083, 0.6193], ["O", 0.7865, 0.9872, 0.1962], ["O", 0.4116, 0.9391, 0.0197], ["O", 0.232, 0.6968, 0.325], ["B", 0.0665, 0.1401, 0.5248], ["O", 0.3594, 0.6138, 0.4494], ["O", 0.453, 0.7449, 0.0282], ["B", 0.7506, 0.6046, 0.1884], ["O", 0.7545, 0.0078, 0.4611], ["O", 0.7144, 0.6048, 0.8246], ["O", 0.5583, 0.8557, 0.9135], ["N", 0.9059, 0.5937, 0.8591], ["B", 0.3008, 0.8217, 0.6072], ["O", 0.0864, 0.7648, 0.9079], ["Ti", 0.8696, 0.7233, 0.3809], ["B", 0.6579, 0.026, 0.5172], ["O", 0.7969, 0.6985, 0.241], ["O", 0.845, 0.208, 0.2889], ["N", 0.4653, 0.0002, 0.7399], ["O", 0.2415, 0.5194, 0.2293]]}, "run_times": ["r²SCAN and HSE06 on the channel's crystal in our DFT code (8 atoms): 26 s on 16 vCPUs (Intel Xeon).", "melt, quench and vibrations of the glass with PET-MAD, 6 runs (126 atoms): 2,942 to 3,735 s each on 4 vCPUs (AMD EPYC).", "r²SCAN relaxation of the glass in our DFT code, 6 runs (126 atoms): 288 to 784 s each on 16 vCPUs (AMD EPYC, Intel Xeon).", "levels of the glass in our DFT code, once with HSE06 and twice with dielectric-dependent PBE0, 6 runs (126 atoms): 261 to 479 s each on 16 vCPUs (AMD EPYC, Intel Xeon).", "melt and quench of the insulator on the channel with PET-MAD, 10 runs (242 atoms): 743 to 1,336 s each on 16 vCPUs (AMD EPYC, Intel Xeon).", "r²SCAN relaxation of the stack in our DFT code, 10 runs (242 atoms): 150 to 382 s each on 16 vCPUs (AMD EPYC, Intel Xeon)."]}